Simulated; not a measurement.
{"material": "amorphous SiO₂/largely crystalline HfO₂ with an oxide layer of 75% Al and 25% V", "family": "dipole layers between amorphous silica and largely crystalline hafnia", "design": {"dopant": "V", "codopant": "Al", "share": 75}, "added_cations_1e14_per_cm2": {"Al": 5.44, "V": 1.81}, "method": "Learned potentials made this structure. NEP89 quenched the two films, and PET-MAD relaxed them, and then, with every mass set to 25 u, melted the middle of the stack at 5000 K, held it at 3200 K for 4.5 ps, cooled it to 1400 K in 9 ps and then to 100 K, and relaxed it. r²SCAN at 500 eV (PAW, Γ point, dipole correction) then relaxed it for up to 12 steps, towards 0.12 eV/Å. Atoms tagged 0 stayed where the potentials put them, and those tagged 2 moved as one body. The undoped stacks' and crystalline oxides' values were calculated beforehand in the DFT code, with the same PAW files. A threshold shift is the vacuum step of a blank, which is the same stack with a layer of HfO₂, less this stack's.", "check_against_measurements": "This method missed its check: for six elements, differences between mean shifts were 0.32 V off, where 0.25 was allowed and predicting no change gives 0.44. That supports a large change's direction, and not its size. The other quantities are unchecked. Measured with Al alone, in other stacks: +40 mV for each 10¹⁴/cm² (Suarez-Segovia et al., IEEE Electron Device Letters), and +0.12 V for 0.56 nm of its oxide (Zheng et al., IEEE Transactions on Electron Devices, 2022). No measured shift was compared for V.", "limits": "There is no silicon channel, gate metal or fixed charge, and the layer was put at the interface by hand. The potentials have no explicit long-range electrostatics. PET-MAD's energies favour large dipoles more than r²SCAN's do, so it probably exaggerates differences between layers. The slab's free faces can set its gap. The melt's height is fixed by an assumed volume for each oxide, which the added thickness mostly repeats.", "note": "This is one small glass. Its step scatters from glass to glass by 0.6 to 1.2 V, depending on the layer, so only the mean of many is a prediction. A state's shares are as the DFT code divides it among the atoms, and another division would give other shares.", "zero_of_the_shifts": "The blank only adds HfO₂ to HfO₂, which should shift nothing, yet its vacuum step lies 0.26 ± 0.05 V from that of the stack with no layer, for an unknown cause. So the zero of these shifts is unsure by about that much, and those from the blank were mostly more negative than the measured ones.", "threshold_shift_of_all_cells_V": {"mean": 0.284, "standard_error": 0.077, "cells": 127, "mean_from_the_stack_with_no_layer": 0.555}, "r2SCAN": {"vacuum_step_hafnia_less_silica_eV": -1.881, "slab_gap_eV": 1.76, "highest_filled_state_shares": {"O": 0.95, "Si": 0.04, "Hf": 0.01, "Al": 0.01, "V": 0.0}, "lowest_empty_state_shares": {"O": 0.26, "Si": 0.0, "Hf": 0.02, "Al": 0.0, "V": 0.71}, "threshold_shift_V": 0.419, "largest_force_left_eV_per_angstrom": 0.116, "dopants": {"Al": {"effective_coordination_number": 4.23, "oxygen_bond_angstrom": 1.793, "share_of_its_oxygens_on_Si": 0.36, "share_of_its_oxygens_on_Hf": 0.5}, "V": {"effective_coordination_number": 3.86, "oxygen_bond_angstrom": 1.717, "share_of_its_oxygens_on_Si": 0.0, "share_of_its_oxygens_on_Hf": 0.75}}, "Si_O_Si_bridges": 43, "oxygens_on_one_Si": 10, "O_O_bonds": 0}, "structure_from_the_learned_potentials": {"cell_angstrom": [10.5, 10.5, 29.0], "elements": "O Si O O O O O O O O O O O Si Si Si O O Si Si O O O O Si Si O Si Si O Si O Si O O O O Si O Si Si O O O Si O O O O O Si O O O O O O O Si O Si O Si O O Si Si Si Si O O O Hf O O Hf Hf O O O O O O O O O O O O Hf O O O Hf O Hf O O O O O O Hf O Hf O O Hf Hf Hf O O Hf O O O Hf Hf O O O O Hf O Hf Hf O Hf O Hf O Hf O O Hf Hf O O O Hf O O O Hf O Al O O V Al Al O O O O O V O O O Al O O Al Al O", "tags": "0110011100010000110011011111000110010011100000101001011000011110001100111112112222211121222111121121222111221121222211221121212211222112221112121111111111111111111111", "positions_angstrom": [[9.02, 7.674, 6.209], [7.558, 7.988, 12.294], [3.612, 7.042, 10.826], [6.569, 7.898, 8.819], [5.704, 0.952, 7.861], [1.972, 0.985, 12.268], [8.564, 7.048, 13.172], [2.509, 1.798, 9.816], [7.184, 9.766, 6.272], [5.627, 4.313, 5.643], [6.888, 3.154, 7.528], [1.142, 3.243, 11.76], [9.786, 10.264, 6.169], [10.114, 6.482, 6.547], [3.222, 9.884, 6.49], [6.782, 3.162, 5.9], [0.291, 9.402, 12.483], [4.549, 5.756, 13.102], [4.653, 4.762, 6.909], [9.652, 3.538, 6.184], [5.949, 7.534, 12.47], [0.999, 7.476, 10.903], [3.261, 10.345, 8.041], [5.711, 2.678, 9.939], [9.219, 5.566, 13.666], [2.165, 6.739, 10.096], [1.897, 9.818, 10.262], [1.647, 9.968, 11.862], [9.175, 4.836, 8.806], [6.327, 1.685, 5.409], [5.993, 0.391, 6.337], [7.356, 10.257, 10.242], [2.908, 9.206, 14.257], [0.166, 2.249, 6.042], [3.303, 5.57, 6.484], [2.092, 6.21, 13.103], [5.41, 5.811, 7.875], [2.508, 6.942, 6.902], [5.655, 0.852, 11.831], [5.366, 2.451, 11.549], [7.722, 8.863, 9.515], [2.224, 7.022, 8.494], [3.272, 8.268, 6.409], [9.987, 6.098, 8.139], [8.67, 9.215, 6.7], [1.891, 0.118, 5.868], [8.145, 7.885, 10.779], [4.352, 3.371, 7.746], [3.799, 2.875, 11.787], [10.084, 5.055, 5.737], [0.534, 0.724, 6.572], [9.776, 4.302, 10.184], [1.067, 7.062, 6.19], [2.424, 0.056, 14.991], [6.194, 3.28, 12.627], [8.748, 9.251, 8.321], [8.274, 3.358, 5.328], [9.363, 3.619, 7.767], [5.638, 2.512, 8.334], [5.783, 5.844, 10.53], [7.218, 0.331, 11.785], [6.575, 6.758, 15.224], [0.519, 4.577, 11.154], [4.597, 10.316, 5.769], [0.81, 0.624, 8.201], [6.348, 6.304, 9.075], [2.366, 2.257, 11.381], [4.872, 6.495, 11.667], [2.168, 0.381, 9.091], [7.698, 5.417, 9.07], [7.493, 9.522, 12.757], [1.765, 5.172, 10.299], [0.64, 7.415, 12.864], [0.699, 0.994, 19.638], [4.575, 8.068, 17.376], [2.007, 0.858, 23.239], [0.575, 8.916, 16.265], [1.473, 6.862, 17.06], [3.756, 7.256, 23.671], [3.756, 10.063, 23.612], [7.255, 10.065, 23.619], [7.258, 2.007, 23.67], [3.757, 4.814, 23.617], [5.683, 9.961, 18.591], [7.271, 1.236, 20.26], [3.264, 0.931, 19.436], [8.997, 4.861, 21.663], [2.852, 9.134, 12.644], [9.006, 7.582, 21.856], [9.006, 0.86, 23.242], [5.505, 10.109, 21.658], [1.901, 2.086, 17.24], [3.664, 8.749, 20.023], [5.375, 1.135, 19.777], [9.996, 10.482, 15.849], [2.007, 6.108, 23.244], [8.351, 5.191, 16.848], [7.386, 4.158, 19.715], [8.996, 10.109, 21.658], [7.279, 8.367, 20.114], [7.255, 4.816, 23.625], [5.506, 4.86, 21.662], [5.508, 0.859, 23.243], [1.901, 9.786, 17.517], [5.424, 7.955, 19.363], [5.635, 5.03, 17.258], [3.756, 2.004, 23.669], [0.258, 3.445, 22.144], [8.972, 7.969, 18.99], [3.327, 6.238, 17.354], [2.004, 4.856, 21.661], [3.857, 6.126, 15.43], [3.759, 8.694, 22.141], [2.007, 2.33, 21.852], [5.507, 7.581, 21.858], [2.004, 10.105, 21.656], [8.38, 0.845, 16.498], [9.105, 0.815, 19.723], [0.254, 10.064, 23.609], [0.258, 7.256, 23.669], [8.752, 9.969, 18.361], [9.595, 7.807, 16.972], [0.257, 8.693, 22.14], [7.764, 1.925, 15.06], [7.257, 3.45, 22.146], [9.24, 4.144, 18.769], [7.258, 7.258, 23.672], [3.758, 3.445, 22.143], [0.273, 3.49, 19.913], [5.463, 4.314, 19.24], [0.258, 2.005, 23.668], [9.005, 6.11, 23.247], [5.509, 2.332, 21.858], [0.19, 8.749, 19.929], [1.931, 9.86, 19.583], [5.508, 6.109, 23.248], [9.007, 2.333, 21.856], [0.256, 4.814, 23.615], [1.584, 8.253, 14.666], [2.072, 2.647, 19.278], [5.582, 2.487, 18.443], [2.007, 7.579, 21.854], [4.492, 6.183, 19.184], [7.256, 8.699, 22.144], [8.389, 4.268, 13.791], [10.254, 6.061, 16.768], [6.84, 9.888, 16.225], [10.276, 5.459, 12.363], [5.324, 9.653, 16.871], [3.03, 5.211, 14.105], [7.64, 2.711, 13.466], [2.73, 4.386, 17.871], [8.175, 1.51, 12.268], [0.14, 4.317, 17.089], [4.396, 0.516, 16.606], [2.291, 3.928, 14.957], [6.907, 6.042, 16.751], [4.37, 8.67, 14.723], [10.151, 6.131, 14.87], [3.825, 3.363, 20.097], [2.634, 0.66, 16.589], [8.898, 2.122, 18.091], [9.674, 6.099, 18.813], [5.055, 7.036, 14.386], [1.691, 3.707, 16.528], [7.043, 7.219, 18.027]]}, "structure_after_r2SCAN": {"cell_angstrom": [10.5, 10.5, 29.0], "elements": "O Si O O O O O O O O O O O Si Si Si O O Si Si O O O O Si Si O Si Si O Si O Si O O O O Si O Si Si O O O Si O O O O O Si O O O O O O O Si O Si O Si O O Si Si Si Si O O O Hf O O Hf Hf O O O O O O O O O O O O Hf O O O Hf O Hf O O O O O O Hf O Hf O O Hf Hf Hf O O Hf O O O Hf Hf O O O O Hf O Hf Hf O Hf O Hf O Hf O O Hf Hf O O O Hf O O O Hf O Al O O V Al Al O O O O O V O O O Al O O Al Al O", "tags": "0110011100010000110011011111000110010011100000101001011000011110001100111112112222211121222111121121222111221121222211221121212211222112221112121111111111111111111111", "positions_angstrom": [[9.02, 7.674, 6.209], [7.573, 8.015, 12.268], [3.632, 7.05, 10.777], [6.569, 7.898, 8.819], [5.704, 0.952, 7.861], [1.994, 0.978, 12.257], [8.546, 7.041, 13.131], [2.533, 1.79, 9.817], [7.184, 9.766, 6.272], [5.627, 4.313, 5.643], [6.888, 3.154, 7.528], [1.148, 3.23, 11.746], [9.786, 10.264, 6.169], [10.114, 6.482, 6.547], [3.222, 9.884, 6.49], [6.782, 3.162, 5.9], [0.383, 9.366, 12.531], [4.621, 5.737, 13.026], [4.653, 4.762, 6.909], [9.652, 3.538, 6.184], [5.949, 7.577, 12.426], [1.014, 7.462, 10.887], [3.261, 10.345, 8.041], [5.706, 2.673, 9.939], [9.229, 5.585, 13.61], [2.175, 6.722, 10.077], [1.882, 9.807, 10.244], [1.697, 9.96, 11.845], [9.175, 4.836, 8.806], [6.327, 1.685, 5.409], [5.993, 0.391, 6.337], [7.301, 10.246, 10.221], [3.016, 9.223, 14.159], [0.166, 2.249, 6.042], [3.303, 5.57, 6.484], [2.158, 6.153, 13.002], [5.41, 5.811, 7.875], [2.508, 6.942, 6.902], [5.65, 0.862, 11.851], [5.368, 2.458, 11.542], [7.718, 8.866, 9.501], [2.224, 7.022, 8.494], [3.272, 8.268, 6.409], [9.987, 6.098, 8.139], [8.67, 9.215, 6.7], [1.891, 0.118, 5.868], [8.166, 7.904, 10.764], [4.352, 3.371, 7.746], [3.803, 2.882, 11.798], [10.084, 5.055, 5.737], [0.534, 0.724, 6.572], [9.776, 4.285, 10.179], [1.067, 7.062, 6.19], [2.507, 0.081, 14.835], [6.206, 3.293, 12.607], [8.748, 9.251, 8.321], [8.274, 3.358, 5.328], [9.363, 3.619, 7.767], [5.638, 2.512, 8.334], [5.804, 5.825, 10.523], [7.211, 0.342, 11.753], [6.635, 6.737, 15.116], [0.533, 4.56, 11.124], [4.597, 10.316, 5.769], [0.81, 0.624, 8.201], [6.348, 6.304, 9.075], [2.379, 2.252, 11.376], [4.89, 6.518, 11.616], [2.168, 0.381, 9.091], [7.698, 5.417, 9.07], [7.515, 9.548, 12.741], [1.778, 5.154, 10.272], [0.715, 7.371, 12.842], [0.79, 0.99, 19.48], [4.663, 8.02, 17.201], [2.098, 0.864, 23.042], [0.67, 8.888, 16.132], [1.546, 6.873, 16.969], [3.847, 7.263, 23.474], [3.847, 10.07, 23.415], [7.346, 10.072, 23.422], [7.349, 2.013, 23.473], [3.848, 4.821, 23.42], [5.783, 9.905, 18.341], [7.371, 1.223, 20.095], [3.358, 0.952, 19.249], [9.088, 4.867, 21.466], [2.969, 9.142, 12.552], [9.096, 7.588, 21.659], [9.097, 0.866, 23.045], [5.596, 10.115, 21.461], [1.954, 2.065, 17.077], [3.766, 8.769, 19.832], [5.506, 1.007, 19.554], [10.101, 10.458, 15.703], [2.098, 6.115, 23.047], [8.39, 5.102, 16.7], [7.465, 4.104, 19.573], [9.086, 10.116, 21.461], [7.363, 8.386, 19.922], [7.345, 4.823, 23.428], [5.596, 4.867, 21.466], [5.599, 0.866, 23.046], [2.005, 9.784, 17.348], [5.517, 7.943, 19.165], [5.653, 4.98, 17.099], [3.847, 2.011, 23.472], [0.348, 3.452, 21.947], [9.063, 7.963, 18.839], [3.395, 6.209, 17.239], [2.095, 4.863, 21.464], [3.889, 6.145, 15.306], [3.849, 8.701, 21.944], [2.098, 2.336, 21.655], [5.598, 7.588, 21.661], [2.095, 10.112, 21.459], [8.473, 0.792, 16.339], [9.205, 0.819, 19.538], [0.345, 10.07, 23.412], [0.348, 7.263, 23.472], [8.835, 9.955, 18.197], [9.663, 7.816, 16.835], [0.348, 8.7, 21.943], [7.842, 1.898, 14.942], [7.348, 3.456, 21.95], [9.3, 4.122, 18.598], [7.349, 7.264, 23.475], [3.848, 3.452, 21.946], [0.336, 3.479, 19.728], [5.534, 4.28, 19.085], [0.349, 2.012, 23.472], [9.096, 6.117, 23.05], [5.6, 2.338, 21.661], [0.294, 8.742, 19.735], [2.036, 9.871, 19.401], [5.598, 6.116, 23.05], [9.098, 2.34, 21.658], [0.346, 4.821, 23.418], [1.755, 8.213, 14.591], [2.155, 2.655, 19.102], [5.64, 2.454, 18.31], [2.097, 7.586, 21.657], [4.565, 6.17, 19.035], [7.347, 8.705, 21.947], [8.422, 4.275, 13.754], [10.342, 6.07, 16.686], [6.925, 9.829, 16.009], [10.292, 5.462, 12.32], [5.383, 9.585, 16.58], [3.128, 5.167, 13.98], [7.683, 2.724, 13.381], [2.779, 4.36, 17.691], [8.185, 1.534, 12.16], [0.212, 4.309, 16.912], [4.492, 0.491, 16.404], [2.399, 3.872, 14.805], [6.956, 5.964, 16.615], [4.49, 8.711, 14.673], [10.209, 6.172, 14.776], [3.857, 3.433, 19.912], [2.727, 0.666, 16.431], [8.987, 2.102, 17.908], [9.76, 6.081, 18.608], [5.119, 7.033, 14.294], [1.747, 3.678, 16.352], [7.126, 7.117, 17.898]]}, "run_times": ["melt and quench of 2 cells with the learned potential PET-MAD, 64 runs (166 atoms): 2,394 to 5,449 s each on 4 vCPUs (AMD EPYC, Intel Xeon).", "r²SCAN relaxation, 128 runs (166 atoms): 111 to 646 s each on 16 vCPUs (AMD EPYC, Intel Xeon).", "HSE06 single point, 4 runs (166 atoms): 408 to 1,117 s each on 16 vCPUs (AMD EPYC, Intel Xeon)."]}